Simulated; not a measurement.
{"formula": "Al4SnO7", "space_group": "Pmn2_1", "property": "point defect", "of": {"defect": "Si on Al's site", "site": ["Al", "4b", 0.1207, 0.1699, 0]}, "method": {"name": "HSE06 supercell at one k-point, with the atoms held where r²SCAN left them after a search in PBEsol, and corrected for its size", "program": "VASP 6.6.1, with our DFT code for the band gap and the permittivities, and pydefect 0.10.1 for the correction"}, "notes": ["Only the nearest neighbours are listed, so longer bonds may be left out.", "The remaining notes are on the crystal's structure and ground state.", "The gap in r²SCAN is typically 20 to 30% too narrow, by our tests."], "caution": "Some of these results are doubtful; see the notes after them.", "structure": {"cell": {"a": 12.64, "b": 5.177, "c": 4.966}, "sites": [["Al", "4b", 0.1207, 0.1699, 0], ["Al", "4b", 0.2443, 0.6732, 0.0139], ["Sn", "2a", 0, 0.6663, 0.3401], ["O", "2a", 0, 0.3104, 0.1005], ["O", "4b", 0.1237, 0.8375, 0.0835], ["O", "4b", 0.1479, 0.1957, 0.6646], ["O", "4b", 0.2199, 0.3643, 0.1676]], "relaxed_in": "r²SCAN", "starting_structure": "a calculated one from the Alexandria database"}, "values": {"host_band_gap_eV": 4.67, "stable_charges": [1, 0], "transition_levels": [{"charges": "+1/0", "above_valence_band_eV": 3.88, "below_conduction_band_eV": 0.78}]}, "ground_state": {"method": "r²SCAN", "program": "our DFT code", "energy_above_hull_meV_per_atom": 110, "magnetic_order": "none"}, "notes_on_the_results": {"notes": ["Charges from +1 to −1 were calculated, in a supercell of 96 atoms whose images lie 10.4 Å apart. There, at one mean-value k-point, away from Γ, VASP relaxed 13 defect structures with PBEsol, and then, with r²SCAN, the best at each charge that the defect held. A relaxation stops, often at its first step in the second functional, once it is predicted to gain under 4 meV more in the first or 8 meV in the second, and that gain is counted. One that runs out of steps may have up to 50 meV left. The size correction (after Kumagai and Oba) uses a static permittivity of 5.7 to 8.5 by axis. Of two sites it is on the one that is lowest at a charge of +1, by 0.17 eV in PBEsol. Its other charges were started only there, and on another site its levels may differ.", "VASP then ran HSE06 on three of the defect's structures and on the perfect cell, with the atoms held. Those are the states that were stable in r²SCAN or might become so, and the hybrid hasn't tested any other charge. The valence-band top is the perfect cell's highest level, moved by r²SCAN's step from its k-point to the true top, and the gap of 4.7 eV is HSE06's by our DFT code. These values leave out spin–orbit coupling, which narrows the ground state's gap by 0.02 eV.", "As the Fermi level rises through the gap, the defect's charge goes from +1 to 0. (+1/0) lies 3.88 eV above the valence-band top and 0.78 eV below the conduction-band bottom. No negative state was found to be stable in the gap (though the crossing (0/−1) lies only 0.22 eV inside the conduction band).", "Counting from the valence-band top, the study from r²SCAN's energies, in the same gap, has (+1/0) at 3.85 eV.", "At a charge of +1, it has 4 O at 1.60 to 1.69 Å, where Al had 4 O at 1.71 to 1.81 Å. At a charge of 0, with one unpaired electron and 75% of the atoms' spin on one Sn, it has 4 O at 1.59 to 1.70 Å, where Al had 4 O at 1.71 to 1.81 Å.", "HSE06 often makes so wide a gap too narrow, by a few tenths of an eV or, in the widest, by over 2 eV, so levels may lie further from one edge or both than is given, and one just inside the true gap may be missed."], "on_the_method": {"known_error": "Twenty donors' levels were 0.13 eV from measured ones on average, but the eight deeper than 0.1 eV were 0.3 off and the worst 1.2."}}, "run_times": {"this_property": ["Our DFT code, r²SCAN single point (24 atoms, 32 k-points): 14 s on 4 vCPUs (AMD EPYC).", "Our DFT code, HSE06 single point with band energies (24 atoms, 18 k-points, bands at 1 k-point): 74 s on 16 vCPUs (AMD EPYC).", "Our DFT code, r²SCAN single point with band energies (24 atoms, 64 k-points, bands at 4 k-points): 19 s on 4 vCPUs (AMD EPYC).", "Our DFT code, r²SCAN DFPT Γ-point phonons, permittivity and Born charges with their ground state (24 atoms, 32 k-points, further k-points of its own for the field's response): 62 s on 16 vCPUs (AMD EPYC).", "pydefect, finite-size charge corrections, 14 runs: 2 to 3 s each on 4 vCPUs (AMD EPYC), summing to 37 s.", "Its runs, timed or not, include those on the perfect crystal, and the semilocal search for the defect's structures."]}}